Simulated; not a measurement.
{"formula": "Ca3V2O7", "space_group": "Cm", "property": "spontaneous polarisation and its reversal", "method": {"name": "r²SCAN+U (U = 1 eV on V), by the Berry phase along a path from a relaxed non-polar structure, at 0 K", "program": "The DFT code, with our own scripts for that structure, the path, the branch and the barrier", "known_error": "In our tests on 22 ferroelectric phases, the polarisation at 0 K was typically 28% from the one measured at finite temperature and usually too high, by half or more in all five with barriers under 5 meV per atom. At worst it was 6.6 times the measured one in SrBi₂Ta₂O₉ and 3.5 times in Sn₂P₂S₆, or 1.9 and 2.3 times other published values, which we took up only after seeing those misses. No measurement tests the barrier or the field."}, "notes": ["The polarisation is the change from the reference, a non-polar structure halfway to the reversed crystal, on the one branch that the Berry phase follows over 7 points of a path from there to the crystal, which are interpolated and not relaxed. It is the charge that this route carries, and one that moves other atoms, or turns whole molecules, can give another size or the opposite sign.", "The components add as vectors along the cell's oblique axes, and so aren't projections.", "The remaining notes are on the crystal's structure and ground state.", "r²SCAN+U can choose the wrong magnetic order, or give one to a crystal that really has none.", "A U can give moments to a compound with one d electron that really has none, as it does the metal SrVO₃, and VO₂, whose ions really pair.", "With a U, an order of the d orbitals can distort a crystal far more than it really does."], "caution": "Some of these results are doubtful; see the notes after them.", "structure": {"cell": {"a": 5.411, "b": 18.909, "c": 5.419, "beta": 90.22}, "sites": [["Ca", "2a", 0, 0, 0], ["Ca", "2a", 0.4846, 0, 0.5001], ["Ca", "4b", 0.001, 0.1842, 0.9358], ["Ca", "4b", 0.4817, 0.1842, 0.4367], ["V", "4b", 0.4898, 0.4004, 0.4637], ["V", "4b", 0.4926, 0.0995, 0.9645], ["O", "2a", 0.5592, 0, 0.9596], ["O", "2a", 0.925, 0, 0.4532], ["O", "4b", 0.0535, 0.1968, 0.4839], ["O", "4b", 0.211, 0.389, 0.6861], ["O", "4b", 0.2121, 0.0846, 0.7478], ["O", "4b", 0.2722, 0.0849, 0.2475], ["O", "4b", 0.2738, 0.3897, 0.1859], ["O", "4b", 0.4316, 0.1967, 0.9781]], "relaxed_in": "r²SCAN+U (U = 1 eV on V)", "starting_structure": "a calculated one from the Materials Project"}, "values": {"spontaneous_polarisation_μC_per_cm2": 8.5, "polar_well_depth_upper_bound_meV_per_atom": null, "ideal_switching_field_upper_bound_MV_per_cm": null, "its_components_along_the_axes_μC_per_cm2": {"a": -1.0, "c": -8.4}, "quanta_between_branches_μC_per_cm2": {"a": 31.3, "c": 31.3}, "shifts_along_the_polarisation_Å": {"Ca1": -0.15, "Ca2": -0.18, "Ca3": 0.18, "Ca4": 0.17, "V1": 0.03, "V2": 0.02, "O1": 0.06, "O2": 0.08, "O3": -0.08, "O4": 0.2, "O5": -0.13, "O6": -0.17, "O7": 0.16, "O8": -0.05}, "reference_band_gap_eV": 0.68, "reference_energy_above_the_crystal_meV_per_atom": null, "reference_structure": {"space_group": "P-1", "cell": {"a": 5.355, "b": 5.42, "c": 9.922, "alpha": 105.59, "beta": 90.21, "gamma": 90.99}, "sites": [["Ca", "2i", 0.2301, 0.4198, 0.3707], ["Ca", "2i", 0.2468, 0.2449, 0.0003], ["Ca", "2i", 0.2699, 0.051, 0.6303], ["V", "2i", 0.2439, 0.8476, 0.2021], ["V", "2i", 0.2574, 0.6505, 0.804], ["O", "2i", 0.0201, 0.3571, 0.7822], ["O", "2i", 0.022, 0.1101, 0.1731], ["O", "2i", 0.2347, 0.6052, 0.6092], ["O", "2i", 0.2483, 0.6826, 0.9935], ["O", "2i", 0.2675, 0.009, 0.3982], ["O", "2i", 0.4736, 0.5867, 0.2221], ["O", "2i", 0.4828, 0.9426, 0.8299]]}}, "ground_state": {"method": "r²SCAN+U", "program": "dft", "energy_above_hull_meV_per_atom": 10, "magnetic_order": "antiferromagnetic"}, "notes_on_the_results": {"notes": ["So low a barrier is near the least that the calculation resolves, and heat or zero-point motion may leave the real crystal non-polar.", "Relaxed with its symmetry held, the reference came out 1.3 meV per atom below the crystal. It is given with its own axes, origin and order of sites.", "The shifts of the crystal's sites run from the reference to the crystal, and are measured from the mean of the O atoms. The largest shift in any direction is 0.46 Å, of O.", "The path has a hump, 28% of the way from the crystal to the reference. It may be far smaller or absent on a better path, and another route could be easier.", "The ideal field, which is too unsure to be given as a value, came out as at most 6.6 MV/cm, from the path's steepest slope of the energy against the polarisation, with the whole crystal turning over at once. Real crystals switch at far lower fields, by moving the walls between domains, if they don't break down first.", "The path has a gap at every point that was calculated.", "With a U this crystal's electrons have several states, which weren't searched again in the reference. That could therefore lie lower, so its energy, the well's depth and the field aren't given as values.", "The reference lies below the crystal, so the crystal is at best metastable.", "The remaining notes are on the crystal's structure and ground state.", "The crystal's structure is within 0.1 Å of space group Cmc2_1.", "The crystal's relaxation began in space group Cmc2_1 with 24 atoms in the primitive cell, and didn't keep that symmetry."]}, "run_times": {"this_property": ["The learned potential PET-OMat, screening of polarisation-switching paths (48 atoms, 2 paths): 18 s on 4 vCPUs (AMD EPYC).", "r²SCAN+U relaxation, 4 runs (48 atoms, spin-polarised): from 10 min (75 k-points, 2 steps) to 52 min (40 k-points, 31 steps) on 16 vCPUs, summing to 2.1 h.", "r²SCAN+U single point (48 atoms, 75 k-points, spin-polarised): 5.7 min on 16 vCPUs (Intel Xeon).", "r²SCAN+U single point with band energies, 2 runs (48 atoms, 75 k-points, spin-polarised): 8.0 min (bands at 29 k-points) and 18 min (bands at 180 k-points) on 16 vCPUs (Intel Xeon).", "r²SCAN+U single point with Berry-phase polarisation, 7 runs (48 atoms, 48 k-points, spin-polarised): 7.4 to 13 min each on 16 vCPUs, summing to 80 min.", "Together these used 64 vCPU-hours."]}}